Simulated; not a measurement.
{"formula": "Sn6SiO8", "space_group": "F-43m", "property": "a calculation that gave no result", "of": {"calculation": "a search for hops corrected by DFT", "settings": {"ion": "Sn", "by": "interstitial", "directions": 1}}, "method": {"name": "a search for hops corrected by DFT, for the crystal as relaxed in r²SCAN", "program": "UPET 0.3.1, and the DFT code"}, "notes": ["The remaining notes are on the crystal's structure and ground state.", "The gap in r²SCAN is typically 20 to 30% too narrow, by our tests."], "caution": "The crystal's structure or ground state is in some doubt; see the notes after the results.", "structure": {"cell": {"a": 10.358}, "sites": [["Sn", "24f", 0.2411, 0, 0], ["Si", "4c", 0.25, 0.25, 0.25], ["O", "16e", 0.1579, 0.1579, 0.1579], ["O", "16e", 0.8964, 0.8964, 0.8964]], "relaxed_in": "r²SCAN", "starting_structure": "a calculated one from the Open Quantum Materials Database"}, "ground_state": {"method": "r²SCAN", "program": "dft", "energy_above_hull_meV_per_atom": 54, "magnetic_order": "none"}, "notes_on_the_results": {"notes": ["No barrier is given for interstitial Sn, since DFT didn't settle the saddle in 10 steps from the learned potential's structure. The search ran in the learned potential PET-MAD, in a supercell of 60 atoms that repeats every 10.4 Å, with the crystal's lattice held. The interstitial is made by adding Sn²⁺, against a uniform background charge. In PET-MAD the perfect supercell is slightly unstable: relaxed from small random shifts, its atoms end up to 0.39 Å from their sites, and its energy falls by 5.6 meV per atom, or 0.33 eV in all. The hops are those of the distorted supercell, with one of each kind standing for the rest. As the potential relaxes it in this supercell, without DFT, the interstitial is at (0.21, 0.21, 0.71), with 3 O at 2.48 to 2.52 Å and 6 Sn at 3.24 to 3.74 Å. Energies are counted from the interstitial's lowest form, and the potential's values, in the same supercell, are in brackets. Those values, all of the potential's other figures below and the lengths of the hops come from structures that the potential relaxed and DFT didn't. The hops calculated in r²SCAN are one of 1.05 Å, with its saddle at 0.26 eV (0.09); one in which 2 atoms move together, by 3.64 and 3.64 Å, at 1.23 eV (0.58); one in which 2 atoms move together, by 3.21 and 3.13 Å, at 1.33 eV (0.77). DFT's steps broke off before they had settled the saddle at 0.26 eV and the saddle at 1.33 eV, so each of those energies is only the last step's, and is no result. The potential's own energies, on structures that it relaxed and DFT didn't, give 0.58 eV in this supercell. Taken as they stand, DFT's give a path in all three directions at 1.23 eV. That figure comes from a run that broke down, so it is no result. The potential's own figures are also in doubt, since the top of a hop that may decide the barrier changes from 0.58 to 0.37 eV between supercells of 60 and 240 atoms. Within one search, any second potential only recalculates the energies, with no atom moved, and its figures aren't given here.", "The remaining notes are on the crystal's structure and ground state.", "Another structure of this formula, a measured one (COD 9010609) in space group P6_3mc, lies 9 meV per atom below the crystal."]}, "run_times": {"this_calculation": ["The learned potential PET-MAD, relaxations and nudged elastic bands for an interstitial's hops, then single points of the smaller cell in PET-OMat (61 atoms, at least 4 paths, minima and saddles relaxed again with 241 atoms): 7.2 min on 16 vCPUs (AMD EPYC).", "The learned potential PET-MAD, finite-difference Hessian to precondition DFT's steps, 4 runs (61 atoms): 58 to 71 s each on 4 vCPUs (AMD EPYC), summing to 4.3 min.", "r²SCAN single point, 32 runs (61 atoms, 1 k-point, charged cell): 16 to 27 s each on 4 vCPUs (AMD EPYC), summing to 10 min.", "Together these used 2.9 vCPU-hours."]}}